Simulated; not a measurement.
{"formula": "CuZn11Ga17", "space_group": "Cm", "property": "electric field gradients and quadrupole couplings", "method": {"name": "r²SCAN", "program": "dft", "known_error": "In our tests on 74 crystals, 83 quadrupole couplings of various elements lay typically 10% from the measured ones, and within 25% four times in five, though small ones can be far off."}, "notes": ["The gradients are for atoms at rest. Vzz is the tensor's principal value of largest size. A coupling is the size of eQVzz/h, for the isotope's tabulated quadrupole moment Q (Stone, IAEA, INDC(NDS)-0833, 2021). A site's number counts its element's sites in the structure's order."], "caution": "Some of these results are doubtful; see the notes after them.", "structure": {"cell": {"a": 9.877, "b": 14.06, "c": 8.557, "beta": 125.38}, "sites": [["Cu", "2a", -0.0026, 0, -0.0088], ["Zn", "2a", 0.1908, 0, 0.3524], ["Zn", "4b", 0.0068, 0.3992, 0.187], ["Zn", "4b", 0.0682, 0.1202, 0.5584], ["Zn", "4b", 0.1045, 0.3022, 0.9871], ["Zn", "4b", 0.2122, 0.4061, 0.7955], ["Zn", "4b", 0.283, 0.2964, 0.3612], ["Ga", "2a", 0.2135, 0, 0.9276], ["Ga", "2a", 0.3073, 0, 0.705], ["Ga", "2a", 0.5052, 0, 0.4645], ["Ga", "2a", 0.605, 0, -0.0089], ["Ga", "2a", 0.8016, 0, 0.3906], ["Ga", "4b", 0.1006, 0.2982, 0.4938], ["Ga", "4b", 0.2369, 0.1382, 0.1756], ["Ga", "4b", 0.2925, 0.2138, 0.8852], ["Ga", "4b", 0.3806, 0.1606, 0.6061], ["Ga", "4b", 0.4564, 0.3566, 0.774], ["Ga", "4b", 0.402, 0.399, 0.1769]], "relaxed_in": "r²SCAN", "starting_structure": "a calculated one from the Alexandria database"}, "values": {"sites": {"Cu": {"Vzz_1e21_V_per_m2": -0.68, "asymmetry": 0.27, "Vzz_axis": "at 63° to its shortest bond (to Ga)", "isotope": "63Cu", "quadrupole_coupling_size_MHz": 3.62, "highest_NQR_line_MHz": 1.83}, "Zn1": {"Vzz_1e21_V_per_m2": -2.2, "asymmetry": 0.55, "isotope": "67Zn", "quadrupole_coupling_size_MHz": 6.49, "highest_NQR_line_MHz": 1.85}, "Zn2": {"Vzz_1e21_V_per_m2": -1.38, "asymmetry": 0.91, "isotope": "67Zn", "quadrupole_coupling_size_MHz": 4.06, "highest_NQR_line_MHz": 1.09}, "Zn3": {"Vzz_1e21_V_per_m2": -1.15, "asymmetry": 0.22, "isotope": "67Zn", "quadrupole_coupling_size_MHz": 3.4, "highest_NQR_line_MHz": 1.01}, "Zn4": {"Vzz_1e21_V_per_m2": -1.15, "asymmetry": 0.61, "isotope": "67Zn", "quadrupole_coupling_size_MHz": 3.38, "highest_NQR_line_MHz": 0.954}, "Zn5": {"Vzz_1e21_V_per_m2": -1.4, "asymmetry": 0.79, "isotope": "67Zn", "quadrupole_coupling_size_MHz": 4.14, "highest_NQR_line_MHz": 1.14}, "Zn6": {"Vzz_1e21_V_per_m2": -1.18, "asymmetry": 0.74, "isotope": "67Zn", "quadrupole_coupling_size_MHz": 3.48, "highest_NQR_line_MHz": 0.963}, "Ga1": {"Vzz_1e21_V_per_m2": -6.36, "asymmetry": 0.06, "isotope": "69Ga", "quadrupole_coupling_size_MHz": 26.3, "highest_NQR_line_MHz": 13.2}, "Ga2": {"Vzz_1e21_V_per_m2": -3.64, "asymmetry": 0.66, "isotope": "69Ga", "quadrupole_coupling_size_MHz": 15.1, "highest_NQR_line_MHz": 8.06}, "Ga3": {"Vzz_1e21_V_per_m2": -3.35, "asymmetry": 0.39, "isotope": "69Ga", "quadrupole_coupling_size_MHz": 13.9, "highest_NQR_line_MHz": 7.1}, "Ga4": {"Vzz_1e21_V_per_m2": -4.64, "asymmetry": 0.13, "isotope": "69Ga", "quadrupole_coupling_size_MHz": 19.2, "highest_NQR_line_MHz": 9.62}, "Ga5": {"Vzz_1e21_V_per_m2": 2.89, "asymmetry": 0.79, "isotope": "69Ga", "quadrupole_coupling_size_MHz": 11.9, "highest_NQR_line_MHz": 6.56}, "Ga6": {"Vzz_1e21_V_per_m2": 3.63, "asymmetry": 0.99, "isotope": "69Ga", "quadrupole_coupling_size_MHz": 15.0, "highest_NQR_line_MHz": 8.66}, "Ga7": {"Vzz_1e21_V_per_m2": -3.63, "asymmetry": 0.41, "isotope": "69Ga", "quadrupole_coupling_size_MHz": 15.0, "highest_NQR_line_MHz": 7.71}, "Ga8": {"Vzz_1e21_V_per_m2": -3.74, "asymmetry": 0.54, "isotope": "69Ga", "quadrupole_coupling_size_MHz": 15.5, "highest_NQR_line_MHz": 8.1}, "Ga9": {"Vzz_1e21_V_per_m2": -3.65, "asymmetry": 0.37, "isotope": "69Ga", "quadrupole_coupling_size_MHz": 15.1, "highest_NQR_line_MHz": 7.71}, "Ga10": {"Vzz_1e21_V_per_m2": -3.73, "asymmetry": 0.64, "isotope": "69Ga", "quadrupole_coupling_size_MHz": 15.4, "highest_NQR_line_MHz": 8.22}, "Ga11": {"Vzz_1e21_V_per_m2": 4.81, "asymmetry": 0.24, "isotope": "69Ga", "quadrupole_coupling_size_MHz": 19.9, "highest_NQR_line_MHz": 10.0}}}, "ground_state": {"method": "r²SCAN", "program": "dft", "energy_above_hull_meV_per_atom": 99, "magnetic_order": "none"}, "notes_on_the_results": {"notes": ["At Cu, a coarser mesh of k-points changes the gradient by 15%.", "By Löwdin's projections, Cu's d orbitals hold 9.72 electrons, and dxy + dx²−y² − (dxz + dyz)/2 − dz² is −0.03, with z along the axis of Vzz. These counts move charge from anions to cations, so they compare only between sites with like neighbours, and to about 0.03 electron. A positive imbalance makes Vzz more positive, but uneven p orbitals, which aren't counted, often outweigh it.", "At Zn1, Zn2, Zn3, Zn4, Zn5, Zn6, Ga1, Ga2, Ga3, Ga4, Ga5, Ga6, Ga7, Ga8, Ga9, Ga10 and Ga11, a coarser mesh of k-points may change the gradient by up to a quarter, or by 0.04 × 10²¹ V/m² where it is small.", "Where the asymmetry is near 1, Vzz's sign and axis say little.", "The remaining notes are on the crystal's structure and ground state.", "The crystal's relaxation moved far from the starting structure."]}, "run_times": {"this_property": ["r²SCAN single point with electric field gradients, 2 runs (29 atoms): 1.7 min (105 k-points) and 3.9 min (6×6×6 k-mesh) on 16 vCPUs (Intel Xeon).", "r²SCAN single point (29 atoms, 192 k-points): 4.8 min on 16 vCPUs (Intel Xeon).", "Together these used 2.8 vCPU-hours."]}}